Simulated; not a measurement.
{"formula": "Nb2SiTe4", "space_group": "P2_1/c", "property": "orbital make-up of the electronic states", "method": {"name": "r²SCAN+rVV10, with Löwdin's projections of the states", "program": "our DFT code", "known_error": "In our tests on 61 crystals, our DFT code and VASP agreed within 0.05 eV on a centre and 1 point on a share nine times in ten, but another choice of orbitals often changes a share by 10 to 60% of itself, and typically moves a centre by 0.1 eV, or by 0.3 for an early metal's d and 0.7 for a metal's p."}, "notes": ["Our DFT code projects the states on free atoms' orbitals, made orthogonal by Löwdin's method, and our own script averages over energy, so counts and shares are approximate.", "A shell's centre is the mean energy of the middle 80% of its filled states, over all its element's atoms, and its marks are the means around their 10% and 90% points. Its count includes its share of the bonds, so a formally empty shell has one too.", "Energies are from the valence-band top, and states are counted down to −17 eV. A shell may have gaps between its marks, so its centre is a mean and needn't be a level. Weight in a distant band can pull a mark far out, and the centre too.", "The shares of the highest filled and the lowest empty state are means over any states that are degenerate with them. Those within 0.3 eV can differ, since a flatter band nearby can outweigh that state.", "The rest of the states lies in shells that aren't named, such as most elements' outer s, or in no orbital, as between the atoms. Most metals' empty p shells aren't projected on, so their neighbours' counts and shares take in part of that weight.", "These states are calculated without spin–orbit coupling, which would split Te 5p."], "caution": "The crystal's structure or ground state is in some doubt; see the notes after the results.", "values": {"filled_shells": {"Nb 4d": {"electrons_per_atom": 4.4, "centre_eV": -2.63, "lower_mark_eV": -7.3, "upper_mark_eV": -0.8}, "Si 3p": {"electrons_per_atom": 2.7, "centre_eV": null, "lower_mark_eV": null, "upper_mark_eV": -1.9}, "Te 5s": {"electrons_per_atom": 1.8, "centre_eV": -11.55, "lower_mark_eV": -12.9, "upper_mark_eV": -6.1}, "Te 5p": {"electrons_per_atom": 4.1, "centre_eV": -3.31, "lower_mark_eV": -5.8, "upper_mark_eV": -1.5}}, "shares_within_0.3_eV_of_the_valence_band_top_percent": {"Nb 4d": 73, "Te 5p": 18, "Te 5s": 4, "Si 3p": 2, "the rest": 3}, "shares_within_0.3_eV_of_the_conduction_band_bottom_percent": {"Nb 4d": 55, "Te 5p": 30, "Si 3p": 6, "Te 5s": 1, "the rest": 8}, "shares_of_the_highest_filled_state_percent": {"Nb 4d": 77, "Te 5p": 13, "Te 5s": 5, "Si 3p": 1, "the rest": 4}, "shares_of_the_lowest_empty_state_percent": {"Nb 4d": 54, "Te 5p": 29, "Si 3p": 7, "Te 5s": 2, "the rest": 8}}, "structure": {"cell": {"a": 6.36, "b": 7.924, "c": 15.003, "beta": 106.88}, "sites": [["Nb", "4e", 0.1466, 0.0367, 0.2497], ["Nb", "4e", 0.3536, 0.7124, 0.2501], ["Si", "4e", 0.2499, 0.1255, 0.7503], ["Te", "4e", 0.0631, 0.2347, 0.881], ["Te", "4e", 0.1156, 0.733, 0.8808], ["Te", "4e", 0.3845, 0.5176, 0.6188], ["Te", "4e", 0.4362, 0.017, 0.6193]], "relaxed_in": "r²SCAN+rVV10", "starting_structure": "a calculated one from the Materials Project"}, "ground_state": {"method": "r²SCAN+rVV10", "program": "our DFT code", "energy_above_hull_meV_per_atom": 0, "magnetic_order": "none"}, "notes_on_the_results": {"notes": ["Part of Si 3p lies far down, among the s bands, which pull its lower mark down to −11.3 eV, and can pull its centre too, which comes out at −4.60 eV, so neither is given as a value.", "The remaining notes are on the crystal's structure and ground state.", "The ground state's band edges weren't searched for again with spin–orbit coupling, so its gap with that may be too wide.", "In r²SCAN+rVV10, a gap as narrow as this crystal's is often half the real one, or less."]}, "run_times": {"this_property": ["Our DFT code, r²SCAN+rVV10 single point with density of states (28 atoms, 60 k-points, 252-point k-mesh for the density of states): 2.1 min on 16 vCPUs (AMD EPYC)."]}}